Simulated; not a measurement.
{"formula": "Sr2BiRuO6", "space_group": "C2/m", "property": "lattice thermal conductivity", "of": {"temperature_K": 300}, "method": {"name": "harmonic phonons by finite displacements in r²SCAN", "program": "Our DFT code for the forces and phonopy 4.13 for the interpolation, with our own scripts for the force constants and sums", "known_error": "In our tests of r²SCAN, 11 of 136 crystals with a measured structure had an imaginary mode, and in 7 crystals whose lowest mode was at 20i to 73i cm⁻¹, VASP's lay within 9 cm⁻¹ of it."}, "notes": ["Wavevectors q are in the reciprocal axes of the conventional cell.", "The vibrations are calculated without spin–orbit coupling, which can shift them with such heavy atoms.", "The remaining notes are on the crystal's structure and ground state.", "With spin–orbit coupling a gap in r²SCAN is usually too narrow, so it needn't be nearer the real one than the gap without.", "The magnetic orders were compared without spin–orbit coupling, which is strong on Ru, and can change which is lowest.", "r²SCAN can choose the wrong magnetic order, or give one to a crystal that really has none."], "caution": "Some of these results are doubtful; see the notes after them.", "values": {"conductivity_W_per_m_K": null}, "structure": {"cell": {"a": 10.013, "b": 5.824, "c": 5.936, "beta": 124.28}, "sites": [["Sr", "4i", 0.2449, 0, 0.7297], ["Bi", "2a", 0, 0, 0], ["Ru", "2d", 0, 0.5, 0.5], ["O", "4i", 0.274, 0, 0.179], ["O", "8j", 0.055, 0.2646, 0.3289]], "relaxed_in": "r²SCAN", "starting_structure": "a calculated one, made by putting other elements into a structure from the Materials Project or the Crystallography Open Database and relaxing it with the learned potential PET-OMat"}, "ground_state": {"method": "r²SCAN", "program": "our DFT code", "energy_above_hull_meV_per_atom": 35, "magnetic_order": "antiferromagnetic"}, "notes_on_the_results": {"notes": ["No conductivity was calculated, since the Boltzmann equation needs every phonon to be real.", "There are imaginary modes at 4 of the 6 wavevectors that were calculated. The lowest calculated mode is 76i cm⁻¹ at the zone-boundary point q = (1, 0, 0). It has 53% of its kinetic energy on Sr and 47% on O, and moves the atoms mostly along b. O moves furthest. So the crystal would distort at 0 K, unless zero-point motion prevents it. Heat can make such a structure stable, which harmonic phonons can't show.", "The remaining notes are on the crystal's structure and ground state.", "Without a U, the gap in r²SCAN of a compound with moments on an open d shell can be several times too narrow."]}, "run_times": {"this_property": ["Our DFT code, r²SCAN single point, 85 runs (spin-polarised): from 34 s (20 atoms, 192 k-points) to 7.1 min (40 atoms, 96 k-points) on 16 vCPUs, summing to 3.9 h.", "Our DFT code, PBEsol+U single point (20 atoms, 36 k-points, spin-polarised): 31 s on 4 vCPUs (Intel Xeon).", "Our DFT code, PBEsol+U single point, 2 runs (20 atoms, spin-polarised): 15 s (150 k-points) and 31 s (192 k-points) on 16 vCPUs (Intel Xeon).", "Our DFT code, PBEsol+U relaxation (20 atoms, 72 k-points, spin-polarised, 5 steps): 18 s on 16 vCPUs (Intel Xeon).", "Our DFT code, PBEsol+U single point with band energies, 2 runs (20 atoms, 150 k-points, spin-polarised): 10 s (bands at 35 k-points) and 15 s (bands at 162 k-points) on 16 vCPUs (AMD EPYC).", "Our DFT code, PBEsol+U DFPT permittivity and Born charges with their ground state (20 atoms, 150 k-points, 567-point k-mesh for the density and further k-points of its own for the field's response, spin-polarised): 3.8 min on 32 vCPUs (Intel Xeon).", "phonopy, phonon spectrum and thermal properties from given force constants (10 atoms): 4 s on 4 vCPUs (AMD EPYC).", "phonopy, phonon density of states from given force constants (10 atoms): 2 s on 4 vCPUs (AMD EPYC).", "Together these used 64 vCPU-hours."]}}